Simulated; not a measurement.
{"series": "Sn adatoms at steps of Ti", "what_changes": "the step", "about": "These values are gathered from the members' own records, and the series may have further members that aren't given here. A pair of members is compared in the methods that have both. The methods disagree on it if two put it in opposite orders, each by more than any stated margin, and it's otherwise too close to tell if one is within that margin. Signs are counted likewise. A percentage is null where the mean size is within the margin. Agreement between methods doesn't show that they're right.", "quantities": [{"quantity": "barrier for hopping along the step's foot, in eV", "methods_and_checks": ["Plane-wave PAW in the DFT code. Sites and paths were searched on a learned potential that was corrected to each member's first method, and were converged in every semilocal one, while any hybrid's values are single points. The steps lie only four to six rows apart, and wider terraces weren't tried. That, the slab's thinness and its k-mesh can each move a small value by a large part of itself. A barrier for hopping is the highest saddle on the lowest route that was found from the adatom's lowest site to a copy of it, less that site's energy. Against 5 measured barriers along steps, r²SCAN+rVV10's median error is 35% (0.27 eV), and against 10 measured Ehrlich–Schwoebel barriers it is 0.15 eV (120% of their mean size), with 0.68 eV the worst. PBEsol's are 39% and 136%, and RPBE's 30% and 98%. Always guessing the median measured value would err by 18% and 0.05 eV (44%), so both miss our marks. It was noticed afterwards that one measured descent probably counts from a trap at the step's brink. Counted so, r²SCAN+rVV10's median error falls to 0.10 eV (85%), which still misses. Real steps have kinks, at which descent can be easier."], "members": [{"member": "a B step (with a triangular microfacet) of Ti(0001)", "note": "Its own record lists a doubt, and the adatom is only metastable on the surface.", "PBEsol": 0.095, "RPBE": 0.112}, {"member": "an A step (with a square microfacet) of Ti(0001)", "PBEsol": 0.219, "r²SCAN+rVV10": 0.244, "RPBE": 0.197}], "agreement": {"margin": 0.02, "all methods": {"on_each_member's_sign": {"agree": 2, "disagree": 0}, "on_each_pair's_order": {"agree": 1, "disagree": 0}}, "RPBE against PBEsol": {"on_each_member's_sign": {"agree": 2, "disagree": 0}, "on_each_pair's_order": {"agree": 1, "disagree": 0}, "mean_difference": -0.0025, "mean_absolute_difference_as_percent_of_the_mean_size": 12.4, "mean_absolute_difference_in_changes_between_members_as_percent_of_their_mean_size": 31.5}}}, {"quantity": "adsorption energy at the step's foot, in eV", "methods_and_checks": ["Plane-wave PAW in the DFT code. Sites and paths were searched on a learned potential that was corrected to each member's first method, and were converged in every semilocal one, while any hybrid's values are single points. The steps lie only four to six rows apart, and wider terraces weren't tried. That, the slab's thinness and its k-mesh can each move a small value by a large part of itself. An adsorption energy is from the clean slab and the free atom, and is negative where the atom binds. Against 26 measured adsorption energies of metal atoms, nearly all on metals, r²SCAN+rVV10's median error is 26% (0.53 eV; always guessing the measured median gives 15%), and it binds too strongly in 21. That misses our mark of 10%."], "members": [{"member": "a B step (with a triangular microfacet) of Ti(0001)", "note": "Its own record lists a doubt, and the adatom is only metastable on the surface.", "PBEsol": -5.197, "r²SCAN+rVV10": -5.08, "RPBE": -4.265}, {"member": "an A step (with a square microfacet) of Ti(0001)", "PBEsol": -5.181, "r²SCAN+rVV10": -5.097, "RPBE": -4.269}], "agreement": {"margin": 0.02, "all methods": {"on_each_member's_sign": {"agree": 2, "disagree": 0}, "on_each_pair's_order": {"agree": 0, "disagree": 0, "too_close_to_tell": 1}}, "r²SCAN+rVV10 against PBEsol": {"on_each_member's_sign": {"agree": 2, "disagree": 0}, "on_each_pair's_order": {"agree": 0, "disagree": 0, "too_close_to_tell": 1}, "mean_difference": 0.1, "mean_absolute_difference_as_percent_of_the_mean_size": 1.9, "mean_absolute_difference_in_changes_between_members_as_percent_of_their_mean_size": null}, "RPBE against PBEsol": {"on_each_member's_sign": {"agree": 2, "disagree": 0}, "on_each_pair's_order": {"agree": 0, "disagree": 0, "too_close_to_tell": 1}, "mean_difference": 0.922, "mean_absolute_difference_as_percent_of_the_mean_size": 17.8, "mean_absolute_difference_in_changes_between_members_as_percent_of_their_mean_size": null}}}]}